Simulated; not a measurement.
{"formula": "Mg8Ga2Sn", "space_group": "C2/m", "property": "optical response and colour of a metal", "method": {"name": "r²SCAN", "program": "dft", "known_error": "In our tests on 21 metals, its reflectance near 633 nm missed the measured one by 4 percentage points in the median, but by 19 to 28 in copper, TiN and AuAl₂, and in an earlier test by 38 in VN."}, "notes": ["The spectrum is that of independent particles, without local fields or spin–orbit coupling. The free electrons' damping isn't calculated, but taken as 0.1 eV. The transitions between bands are smeared by 0.1 eV, and their lifetimes, which would smooth peaks and dips, are left out.", "A reflectance is a flat surface's at normal incidence, and the colour is that of its mirror reflection in daylight. They and ε are means over polarisations. The film is free-standing and has that mean ε, and the sunlight is AM1.5G. The sphere is far smaller than the wavelength, and a value for a range is a mean over photon energy.", "The lowest plasmon is taken as the first energy at which ε₁ rises through zero with an ε₂ under 2, or under 5 if that zero is sharp. The strongest peak of energy loss can lie far higher. Over 8 eV ε₁ often grazes zero, so the plasmon can be many eV wide, and another zero could have counted. Its energy hasn't been tested against measurement."], "values": {"unscreened_plasma_energy_of_free_electrons_eV": 5.33, "least_unscreened_plasma_energy_over_polarisations_eV": 5.19, "polarisation_of_plasmon_and_onset": "none, as they are those of the mean ε", "lowest_plasmon_eV": 12.25, "interband_onset_eV": null, "reflectance_percent": {"450 nm": 77, "550 nm": 75, "633 nm": 72, "650 nm": 71}, "permittivity_at_633_nm": {"ε1": -16, "ε2": 39}, "interband_ε2": {"0.5 eV": 40, "0.75 eV": 33, "1 eV": 38, "1.25 eV": 45, "1.5 eV": 50, "2 eV": 37, "3 eV": 12, "5 eV": 1.8}, "plasmonic_quality_−ε1/ε2_at_633_nm": 0.41, "colour_CIELAB": {"L*": 89, "a*": -1, "b*": -2, "C*": 2}, "sunlight_absorbed_by_an_opaque_piece_percent": 29, "daylight_through_a_10_nm_film_percent": 10, "width_of_hyperbolic_range_eV": 0.0, "absorption_of_a_small_sphere_in_water_um2_per_um3": {"400 to 700 nm": 7.6, "700 to 1350 nm": 2.9}, "mean_interband_ε2_from_800_to_2500_nm": 40}, "structure": {"cell": {"a": 16.205, "b": 4.551, "c": 6.966, "beta": 114.25}, "sites": [["Mg", "4i", 0.0953, 0, 0.4676], ["Mg", "4i", 0.1744, 0, 0.9377], ["Mg", "4i", 0.3114, 0, 0.7174], ["Mg", "4i", 0.4704, 0, 0.2421], ["Ga", "4i", 0.3172, 0, 0.3238], ["Sn", "2a", 0, 0, 0]], "relaxed_in": "r²SCAN", "starting_structure": "a calculated one from the Alexandria database"}, "ground_state": {"method": "r²SCAN", "program": "dft", "energy_above_hull_meV_per_atom": 52, "magnetic_order": "none"}, "notes_on_the_results": {"notes": ["The free electrons' plasma energy is 5.33 eV (5.5 at 43° from c, 5.3 at 18° from a and 5.2 along b). The mean ε₁ first rises through zero at 0.94 eV, but with an ε₂ of 40 that is too damped to count as a plasmon. The lowest zero that is sharp, or has little loss, is the plasmon at 12.25 eV.", "Up to 8 eV, the mean ε₂ of the transitions between bands has a local peak of 51 at 1.5 eV. It is already over 1 at 0.3 eV, the lowest energy that is looked at, so no onset is given. A clear window, in which it stays under 1 just above the plasmon, is looked for only where the plasmon lies under 5 eV.", "At 633 nm, depending on the polarisation, the reflectance runs from 67 to 75%, a contrast of 8 points.", "The absorption of a small sphere of it in water has no strong, clear peak between 0.5 and 5 eV, but rises to 106 μm² per μm³ by 5 eV. The sphere's plasmon needs ε₁ near −3.5 and a small ε₂.", "From 0.84 eV to 1.71 eV, ε₁ is negative for one polarisation and positive for another. But to count as hyperbolic it has to be larger in size than ε₂ in both, and no such range is 0.05 eV wide. Within that stretch it comes nearest at 1.52 eV, where ε is −18 + 51i at 36° from a and 16 + 47i along b."]}, "run_times": {"this_property": ["r²SCAN single point with independent-particle optics (11 atoms, 300 k-points, 131 bands, k·p interpolation between the k-points): 55 s on 16 vCPUs (AMD EPYC)."]}}